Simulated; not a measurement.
{"compound": "Cd(C11H22N2PSSe)2", "formula": "C22H44CdN4P2S2Se2", "g_per_mol": 761.0, "ligands_with_charges_guessed_from_their_bond_lengths": {"C11H22N2PSSe": "CC(C)P(=S)(N=C([Se-])N1CCCC1)C(C)C, bound by 1 S and 1 Se"}, "crystal": "The start is a measured structure (at 298 K, Rojas-Montoya et al., 2014, doi:10.1039/C4NJ00482E; COD 7054289). Some of its sites were disordered, and only one of each was kept. As it's used here, it's in P-1 and is made of molecules, with 2 C22H44CdN4P2S2Se2 in a primitive cell.", "method": "Plane-wave PAW DFT in VASP 6.6.1, at 520 eV, without spin–orbit coupling. rev-vdW-DF2 relaxed the crystal, with its cell and in its starting symmetry unless a mode at Γ proved clearly unstable, and the free molecule. r²SCAN-D4, r²SCAN+rVV10 and, in all but the dearest crystals, PBE0-D4 are single points on those structures. The compound is taken to stay this crystal and to evaporate whole: melting, other crystal forms, the loss of a ligand and decomposition weren't calculated, so a value doesn't show that it can be sublimed. Each molecule is in a cube that keeps it over 9 Å from its images, with a dipole correction. The crystal's k-mesh is 2×2×1 for its energies, in a primitive cell of 9.6×10.3×16.6 Å, and repeats over at least 10.5 Å for its relaxation. PBE0's exact exchange is cut off at 7 Å in both phases. No larger or smaller molecule was tried in the vapour. Its vibrations weren't calculated, so it has no vapour pressure, and the crystal's stability is untested.", "known_errors": ["In a check against measurements, rev-vdW-DF2 met our marks for enthalpies and temperatures, but missed our mark for changes between like compounds. They're mostly halides, carbonyls, cyclopentadienyls and β-diketonates, with no amide or alkoxide. Some vibrations, single points and gases' shapes were redone after its first scores.", "On 69 measured crystals the enthalpy's mean error was 13% in rev-vdW-DF2, 13% in r²SCAN-D4, 19% in r²SCAN+rVV10 and 11% in PBE0-D4, with biases of +8%, +3%, +17% and +3%. Part of that is the measurements', as two of one compound differ by 13% on average, in the 39 that have several. In rev-vdW-DF2 the change between 92 like pairs was off by 14 kJ/mol (81% of its mean size), with the right sign in 40 of the 53 changes of 10 kJ/mol or more.", "On 29, the kelvins at which a measured pressure is reached were off by 8%, 12%, 8% and 12%, in that order of methods, and the pressures by a mean 1.0, 1.6, 1.0 and 1.7 powers of ten. For the 16 metal-organics, hypothetical packings included, log10 of the calculated pressure over the measured one averaged +1.2, +1.9, +0.1 and +2.4, and 9 M(acac)3's entropies of sublimation were 12 to 20% too high, which r²SCAN+rVV10's high enthalpies offset.", "Hypothetical packings were off by 24% in 25 enthalpies and 15% in 6 temperatures, in rev-vdW-DF2. The worst temperature, ZrBr4's, was off by -44%.", "A second DFT program, our DFT code, repeated 44 early crystals' static energies on the same structures. It differed by a mean 1.5% in r²SCAN+rVV10, but was always lower in rev-vdW-DF2: by 4 to 7% for compounds with carbon, and by up to 18% for halides.", "In small crystals, 680 eV (six tested) or finer grids (five) moved the static energies by 0.6% at most. Another 3 Å on the least vacuum and the mesh's least repeat (eleven) moved them by up to 0.3%, or 2% in SbI3. A larger cell for the vibrations moved six crystals' entropies by up to 1.6%, and their lowest optical modes by up to 7%, but in 39 whose first cell had forces of over 0.04 eV/Å it moved the entropy by up to 6%, and in 17 of those a low mode by 10 to 58%. ", "For a random 30 early molecules of over 35 atoms, a longer search of the gas's shapes, from another seed, gained at most 0.6 kJ/mol (0.3% of the static energy). "], "spin": {"net_unpaired_electrons": "0", "about": "No other spin of the crystal's own molecule was calculated."}, "sublimation": [{"change": "Cd(C11H22N2PSSe)2, crystal → Cd(C11H22N2PSSe)2, gas", "static_energy_kJ_per_mol": {"rev-vdW-DF2": 232.8, "r²SCAN-D4": 206.9, "r²SCAN+rVV10": 235.1, "PBE0-D4": 205.0, "range": "30.1 kJ/mol, 14% of their mean size"}, "enthalpy_at_298_K_kJ_per_mol_guessed_as_2RT_less": {"rev-vdW-DF2": 227.8, "r²SCAN-D4": 202.0, "r²SCAN+rVV10": 230.1, "PBE0-D4": 200.0, "range": "30.1 kJ/mol, 14% of their mean size"}}], "parts_of_the_first_static_energy_kJ_per_mol": {"parting_the_rigid_molecules_in_rev-vdW-DF2": 243.4, "their_relaxing_in_the_gas_in_rev-vdW-DF2": -10.6, "the_D4_term_of_r²SCAN-D4": 133.4, "the_D4_term_of_PBE0-D4": 219.9}, "in_rev-vdW-DF2": {"mean_bonds_Å": {"measured": {"Cd–S": 2.547, "Cd–Se": 2.61}, "relaxed_crystal": {"Cd–S": 2.571, "Cd–Se": 2.645}, "gas": {"Cd–S": 2.575, "Cd–Se": 2.626}}, "crystal": {"density_g_per_cm3": 1.687, "short_contacts_between_molecules_Å": {"H···H": 2.15, "S···H": 2.84, "C···H": 2.77, "Cd···C": 4.01}, "space_group": "P-1", "hall_symbol": "-P 1", "cell_Å_and_degrees": [9.596, 10.324, 16.565, 104.161, 101.527, 102.355], "fractional_sites": "Cd 0.1865 0.3283 0.2445; Se 0.2722 0.1153 0.1634; Se 0.2227 0.5535 0.1951; S 0.3289 0.3805 0.4026; S 0.9069 0.2265 0.2216; P 0.3232 0.1808 0.3973; P 0.8374 0.4004 0.2250; N 0.4131 0.1057 0.3362; N 0.9019 0.5064 0.1759; N 0.4973 0.0031 0.2263; N 0.0069 0.6477 0.1065; C 0.4041 0.0749 0.2532; C 0.0213 0.5646 0.1572; C 0.0345 0.1228 0.4218; C 0.1223 0.9162 0.3555; C 0.3749 0.2776 0.5782; C 0.5866 0.2270 0.5203; C 0.6130 0.2645 0.0751; C 0.5641 0.4568 0.1823; C 0.7667 0.4136 0.3818; C 0.0183 0.5619 0.3876; C 0.5974 0.9609 0.2885; C 0.5038 0.9439 0.1374; C 0.1241 0.7204 0.0751; C 0.8657 0.6796 0.0786; C 0.6750 0.8750 0.2328; C 0.5640 0.8196 0.1432; C 0.0401 0.7781 0.0097; C 0.9100 0.8044 0.0457; C 0.1300 0.0692 0.3649; C 0.4183 0.1826 0.5064; C 0.6387 0.3389 0.1710; C 0.8555 0.5006 0.3368; H 0.0450 0.2340 0.4310; H 0.0638 0.1062 0.4856; H 0.9172 0.0653 0.3908; H 0.1608 0.9000 0.4186; H 0.1883 0.8762 0.3131; H 0.0061 0.8524 0.3272; H 0.4399 0.2788 0.6414; H 0.2567 0.2441 0.5753; H 0.4014 0.3851 0.5749; H 0.6230 0.3325 0.5149; H 0.6224 0.1560 0.4728; H 0.6414 0.2292 0.5860; H 0.4944 0.2095 0.0473; H 0.6772 0.1881 0.0646; H 0.6444 0.3403 0.0406; H 0.6187 0.5400 0.1590; H 0.5643 0.5018 0.2499; H 0.4476 0.4158 0.1438; H 0.8081 0.3227 0.3853; H 0.6473 0.3757 0.3494; H 0.7794 0.4770 0.4483; H 0.0271 0.6337 0.4511; H 0.0840 0.6195 0.3536; H 0.0685 0.4794 0.3993; H 0.5307 0.9000 0.3206; H 0.6741 0.0537 0.3387; H 0.3943 0.9162 0.0919; H 0.5812 0.0201 0.1190; H 0.1826 0.6479 0.0463; H 0.2051 0.8048 0.1297; H 0.8166 0.7003 0.1333; H 0.7871 0.5889 0.0267; H 0.7785 0.9429 0.2298; H 0.7023 0.7922 0.2586; H 0.4735 0.7309 0.1406; H 0.6144 0.7867 0.0905; H 0.1104 0.8720 0.0031; H 0.9988 0.6991 0.9458; H 0.8178 0.8120 0.9970; H 0.9477 0.9019 0.0998; H 0.0889 0.0785 0.2997; H 0.3833 0.0733 0.5067; H 0.5921 0.2631 0.2022; H 0.8073 0.5864 0.3286"}, "gas": {"Cd(C11H22N2PSSe)2": {"search": "The learned potential OrbMol-v2 relaxed 64 shaken starts, with any groups turned, and no other isomer tried. DFT relaxed the shape that it has in the crystal's start, and the potential's lowest. The first ended lower, by 0.9 kJ/mol.", "ligand_atoms_at_bonding_distance": "Cd has 2 S and 2 Se", "dipole_D": 0.98, "structure_Å": "Cd 0.045 -0.063 0.016; Se 1.887 -0.314 -1.857; Se 0.763 0.268 2.506; S -1.415 -2.184 -0.145; S -1.253 2.035 -0.706; P -0.921 -2.616 -2.060; P -1.782 2.782 1.102; N 0.643 -2.930 -2.388; N -0.771 2.784 2.359; N 2.867 -2.745 -2.794; N 0.630 2.515 4.115; C 1.716 -2.171 -2.369; C 0.109 2.024 2.962; C -2.849 -0.680 -2.924; C -1.376 -1.783 -4.690; C -3.247 -4.172 -2.412; C -1.155 -5.334 -1.594; C -0.801 5.284 0.441; C -2.779 5.247 2.017; C -4.502 2.258 0.669; C -3.188 0.550 1.997; C 2.917 -4.157 -3.207; C 4.178 -2.091 -2.897; C 1.682 1.893 4.929; C 0.166 3.787 4.690; C 4.417 -4.448 -3.285; C 5.008 -3.097 -3.702; C 2.114 3.027 5.863; C 0.813 3.809 6.077; C -1.487 -1.302 -3.238; C -1.719 -4.222 -2.486; C -2.108 4.576 0.814; C -3.371 2.036 1.677; H -2.921 -0.377 -1.870; H -3.678 -1.369 -3.146; H -2.987 0.221 -3.545; H -2.144 -2.536 -4.927; H -0.386 -2.215 -4.903; H -1.528 -0.930 -5.372; H -3.657 -5.178 -2.596; H -3.683 -3.492 -3.158; H -3.581 -3.847 -1.414; H -1.449 -5.177 -0.545; H -0.058 -5.369 -1.642; H -1.554 -6.307 -1.923; H -1.006 6.340 0.204; H -0.323 4.817 -0.432; H -0.093 5.250 1.283; H -2.142 5.160 2.910; H -3.764 4.817 2.250; H -2.925 6.319 1.807; H -4.251 1.792 -0.297; H -4.710 3.324 0.491; H -5.428 1.793 1.044; H -4.111 0.155 2.452; H -2.355 0.372 2.694; H -2.993 -0.028 1.079; H 2.416 -4.283 -4.186; H 2.376 -4.780 -2.481; H 4.088 -1.112 -3.387; H 4.599 -1.920 -1.889; H 2.491 1.518 4.286; H 1.277 1.033 5.492; H -0.934 3.813 4.712; H 0.503 4.631 4.059; H 4.794 -4.734 -2.290; H 4.650 -5.264 -3.984; H 4.850 -2.933 -4.781; H 6.084 -3.005 -3.499; H 2.561 2.653 6.794; H 2.859 3.664 5.358; H 0.970 4.831 6.449; H 0.170 3.279 6.799; H -0.708 -0.531 -3.071; H -1.398 -4.405 -3.528; H -2.787 4.596 -0.057; H -3.590 2.579 2.616"}}}, "run_times": ["r²SCAN single point on a molecule, to choose its spin, in VASP (77 atoms): 149 s on 32 vCPUs (AMD EPYC).", "rev-vdW-DF2 relaxation of a crystal and its cell in VASP (154 atoms): 1,335 s on 16 vCPUs (AMD EPYC).", "single points on a crystal, up to r²SCAN+rVV10, in VASP (154 atoms): 1,113 s on 16 vCPUs (AMD EPYC).", "single points on a crystal, up to PBE0, in VASP (154 atoms): 5,078 s on 16 vCPUs (AMD EPYC).", "rev-vdW-DF2 single point on a molecule in its crystal's shape, in VASP (77 atoms): 214 s on 32 vCPUs (AMD EPYC).", "a search of a molecule's shapes, with the learned potential OrbMol-v2 (77 atoms): 545 s on 8 vCPUs (AMD EPYC).", "rev-vdW-DF2 relaxation of a molecule in VASP, 2 runs (77 atoms): 1,889 to 2,450 s each on 32 vCPUs (AMD EPYC, Intel Xeon).", "single points on a molecule, up to r²SCAN+rVV10, in VASP (77 atoms): 713 s on 32 vCPUs (AMD EPYC).", "single points on a molecule, up to PBE0, in VASP (77 atoms): 1,932 s on 32 vCPUs (Intel Xeon)."]}